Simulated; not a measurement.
{"formula": "KBa2Ta3O10", "space_group": "P4/mmm", "property": "relaxed structure and formation energy", "method": {"name": "r²SCAN", "program": "dft", "known_error": "On oxides and halides in our tests, it missed measured formation enthalpies by 0.07 eV per atom and volumes by 1% on average. Its competing phases and elements may have used any of our builds. Put on one zero, their energies agreed within 0.13 meV per atom in nine of ten, but about one magnetic run in fifty ended in another state."}, "notes": ["A learned potential took the relaxation's first steps, and DFT finished it. No distortion of lower symmetry was looked for, except any that an order of spins or orbitals brings, so the crystal may be unstable against one.", "The values with spin–orbit coupling rest on a further run, with no atom moved. All the others leave it out.", "The hull is built from a list of measured and predicted phases of these elements, in the same method. Most of those were relaxed by a learned potential and then loosely by DFT, which in a few left the potential's cell as it was.", "In our tests the cohesive energies of 22 transition metals missed by 0.4 eV per atom on average, and a compound carries its elements' errors in proportion.", "A label such as Ta1 counts that element's sites, in the structure's order.", "The formation energy is relative to bcc K, bcc Ba, bcc Ta and O₂ molecules.", "Our list of phases has no other structure of this formula, so none was compared.", "The gap in r²SCAN is typically 20 to 30% too narrow, by our tests."], "values": {"formation_energy_eV_per_atom": -3.151, "energy_above_hull_meV_per_atom": 37, "cohesive_energy_eV_per_atom": 6.73, "band_gap_eV": 2.54, "gap_is_direct": false, "least_direct_gap_eV": 2.91, "density_g_per_cm3": 6.91, "volume_Å3_per_atom": 15.27, "magnetic_order": "none", "formation_energy_with_spin_orbit_eV_per_atom": -3.148, "band_gap_with_spin_orbit_eV": 2.53, "least_direct_gap_with_spin_orbit_eV": 2.83, "dimensions_of_bonding": 3, "is_polar": false, "nearest_neighbours_Å": {"Ta–O": 1.76, "Ba–O": 2.77, "K–O": 3.14}, "neighbours": {"K": "8 O at 3.14 Å [distorted KO₈ cube]", "Ba": "12 O (4 at 2.77, 4 at 2.81 and 4 at 3.03 Å) [BaO₁₂ cuboctahedron]", "Ta1": "6 O at 1.97 Å [TaO₆ octahedron]", "Ta2": "6 O (1 at 1.76, 4 at 2.01 and 1 at 2.67 Å)", "O1": "2 Ta at 1.97 Å (180° apart) and 4 Ba at 3.03 Å", "O2": "1 Ta at 1.76 Å and 4 K at 3.14 Å", "O3": "2 Ta at 1.97 and 2.67 Å and 4 Ba at 2.81 Å", "O4": "2 Ta at 2.01 Å (157° apart) and 2 Ba at 2.77 Å"}, "shortest_distances_of_other_pairs_Å": {"Ba–Ta": 3.61, "K–K": 3.95, "Ba–Ba": 3.95, "Ta–Ta": 3.95}, "lowest_mixture_of_other_formulas": [{"formula": "Ba5Ta4O15", "space_group": "P-3m1", "share_of_atoms": 0.5, "formation_energy_eV_per_atom": -3.315, "structure_is_from": "the Materials Project"}, {"formula": "KTaO3", "space_group": "Pm-3m", "share_of_atoms": 0.312, "formation_energy_eV_per_atom": -2.928, "structure_is_from": "the Materials Project"}, {"formula": "BaTa2O6", "space_group": "Pbam", "share_of_atoms": 0.188, "formation_energy_eV_per_atom": -3.283, "structure_is_by_analogy": true}], "energy_above_that_mixture_meV_per_atom": 37}, "measured": ["Measured on KBa2Ta3O10 (phase not stated): band gap 3.5 eV (powder)."], "structure": {"cell": {"a": 3.945, "c": 15.696}, "sites": [["K", "1a", 0, 0, 0], ["Ba", "2g", 0, 0, 0.3539], ["Ta", "1d", 0.5, 0.5, 0.5], ["Ta", "2h", 0.5, 0.5, 0.2043], ["O", "2e", 0, 0.5, 0.5], ["O", "2h", 0.5, 0.5, 0.092], ["O", "2h", 0.5, 0.5, 0.3742], ["O", "4i", 0, 0.5, 0.2303]], "relaxed_in": "r²SCAN", "before_relaxation": {"source": "a calculated one, made by putting other elements into a structure from the Materials Project or the Crystallography Open Database and relaxing it with the learned potential PET-OMat", "space_group": "P4/mmm", "cell": {"a": 3.976, "c": 16.025}, "sites": [["K", "1a", 0, 0, 0], ["Ba", "2g", 0, 0, 0.3546], ["Ta", "1d", 0.5, 0.5, 0.5], ["Ta", "2h", 0.5, 0.5, 0.2052], ["O", "2e", 0, 0.5, 0.5], ["O", "2h", 0.5, 0.5, 0.0938], ["O", "2h", 0.5, 0.5, 0.3754], ["O", "4i", 0, 0.5, 0.231]]}}, "notes_on_the_results": {"notes": ["Through its 12 O, Ba shares faces with 5 Ba and 8 Ta, and corners with 8 Ba. Through its 6 O, Ta1 shares faces with 8 Ba, and corners with 6 Ta (Ta–O–Ta 180°). Through its 6 O, Ta2 shares faces with 4 Ba, and corners with 5 Ta (Ta–O–Ta 157 to 180°). That count leaves out K.", "No moments survive from a start with parallel spins.", "The band gap is indirect, from A to Γ. The least direct gap lies at Z."]}, "run_times": {"relaxation_and_ground_state": ["The learned potential PET-MAD, first guess at the structure, which DFT may not use (16 atoms): 15 s on 4 vCPUs (AMD EPYC).", "r²SCAN single point, 2 runs (16 atoms, 32 k-points): 5 s and 7 s (spin-polarised) on 4 vCPUs (AMD EPYC).", "r²SCAN relaxation, 2 runs (16 atoms, 32 k-points): 13 s (5 steps) and 13 s (6 steps) on 4 vCPUs.", "r²SCAN relaxation (16 atoms, 196 k-points, 2 steps): 8 s on 16 vCPUs (Intel Xeon).", "r²SCAN single point with band energies, 2 runs (16 atoms, 32 k-points): 5 s (bands at 9 k-points) and 9 s (bands at 41 k-points) on 4 vCPUs (AMD EPYC).", "r²SCAN+SOC single point with band energies (16 atoms, 32 k-points, bands at 10 k-points): 15 s on 16 vCPUs (Intel Xeon).", "Together these used 11 vCPU-minutes."]}}